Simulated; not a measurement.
{"formula": "Sc3AlB4", "space_group": "Pmmm", "property": "electric field gradients and quadrupole couplings", "method": {"name": "r²SCAN", "program": "dft", "known_error": "In our tests on 74 crystals, 83 quadrupole couplings of various elements lay typically 10% from the measured ones, and within 25% four times in five, though small ones can be far off."}, "notes": ["The gradients are for atoms at rest. Vzz is the tensor's principal value of largest size. A coupling is the size of eQVzz/h, for the isotope's tabulated quadrupole moment Q (Stone, IAEA, INDC(NDS)-0833, 2021). A site's number counts its element's sites in the structure's order."], "caution": "Some of these results are doubtful; see the notes after them.", "values": {"sites": {"Sc1": {"Vzz_1e21_V_per_m2": -0.86, "asymmetry": 0.82, "isotope": "45Sc", "quadrupole_coupling_size_MHz": 4.59, "highest_NQR_line_MHz": 0.914}, "Sc2": {"Vzz_1e21_V_per_m2": -1.69, "asymmetry": 0.05, "isotope": "45Sc", "quadrupole_coupling_size_MHz": 8.99, "highest_NQR_line_MHz": 1.93}, "Al": {"Vzz_1e21_V_per_m2": -0.21, "asymmetry": 0.7, "Vzz_axis": "along b", "isotope": "27Al", "quadrupole_coupling_size_MHz": 0.753, "highest_NQR_line_MHz": 0.209}, "B1": {"Vzz_1e21_V_per_m2": 0.63, "asymmetry": 0.73, "isotope": "11B", "quadrupole_coupling_size_MHz": 0.619, "highest_NQR_line_MHz": 0.336}, "B2": {"Vzz_1e21_V_per_m2": 0.49, "asymmetry": 0.55, "isotope": "11B", "quadrupole_coupling_size_MHz": 0.484, "highest_NQR_line_MHz": 0.254}}}, "structure": {"cell": {"a": 3.159, "b": 3.566, "c": 8.635}, "sites": [["Sc", "1a", 0, 0, 0], ["Sc", "2s", 0.5, 0, 0.3093], ["Al", "1g", 0, 0.5, 0.5], ["B", "2r", 0, 0.5, 0.2054], ["B", "2t", 0.5, 0.5, 0.1057]], "relaxed_in": "r²SCAN", "starting_structure": "a calculated one from the Open Quantum Materials Database"}, "ground_state": {"method": "r²SCAN", "program": "dft", "energy_above_hull_meV_per_atom": 36, "magnetic_order": "none"}, "notes_on_the_results": {"notes": ["By Löwdin's projections, Al's p orbital along the axis of Vzz holds 0.87 electrons, and the two across it 0.77 each on average. These counts move charge from anions to cations, so they compare only between sites with like neighbours, and to about 0.03 electron. In our tests an imbalance of under 0.2 electron followed the gradient poorly.", "At Sc1, Sc2, B1 and B2, a coarser mesh of k-points may change the gradient by up to a quarter, or by 0.04 × 10²¹ V/m² where it is small.", "Where the asymmetry is near 1, Vzz's sign and axis say little."]}, "run_times": {"this_property": ["r²SCAN single point with electric field gradients, 2 runs (8 atoms): 7 s (1,800 k-points) and 11 s (3,990 k-points) on 16 vCPUs (AMD EPYC).", "r²SCAN single point (8 atoms, 880 k-points): 16 s on 4 vCPUs (AMD EPYC).", "Together these used 5.9 vCPU-minutes."]}}